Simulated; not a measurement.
{"formula": "MoFe4Rh", "space_group": "F-43m", "property": "magnetic moments under pressure", "method": {"name": "r²SCAN, from cells of slightly less and more volume with the shape and atoms relaxed, at 0 K", "program": "dft", "known_error": "In our tests of r²SCAN on three strongly magnetic metals, the net moment's fall with pressure was within 12% of the measured one in two of them, but three times too small in YFe₂, and in 29 crystals whose d ln m/d ln V was 1 or more, another meta-GGA found no magnetic order in half, and typically differed by a factor of two in the rest."}, "notes": ["The remaining notes are on the crystal's structure and ground state.", "r²SCAN puts the magnetic metals Cr, Fe and Co too low in energy beside many of their compounds, so one that has been made can seem unstable, most of all where that element is among its competing phases.", "r²SCAN can give a metal moments that are too large, or that the real one lacks, and can choose the wrong order."], "structure": {"cell": {"a": 6.713}, "sites": [["Mo", "4a", 0, 0, 0], ["Fe", "16e", 0.6254, 0.6254, 0.6254], ["Rh", "4c", 0.25, 0.25, 0.25]], "relaxed_in": "r²SCAN", "starting_structure": "a calculated one from the Alexandria database"}, "values": {"log_moment_slope_with_log_volume": 1.13, "hydrostatic_bulk_modulus_GPa": 192}, "ground_state": {"method": "r²SCAN", "program": "dft", "energy_above_hull_meV_per_atom": 173, "magnetic_order": "ferrimagnetic"}, "notes_on_the_results": {"notes": ["With 2% less and more volume (steps of 0.02 in ln V), and the shape and atoms relaxed, in the same magnetic order, the pressure changes by +4.00 and −3.69 GPa, which is a bulk modulus of 192 GPa.", "The integral of the spin density's size, which is 2.13 μB per atom, changes by −2.32% when squeezed and by +2.18% when stretched, so d ln m/d ln V is 1.13. The net moment changes by −0.132 and +0.106 μB per formula unit."]}, "run_times": {"this_property": ["r²SCAN relaxation in a fixed cell, 3 runs (6 atoms, 11×11×11 k-mesh, spin-polarised): from 9 s (1 step) to 14 s (3 steps) on 16 vCPUs, summing to 35 s."]}}